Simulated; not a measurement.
{"series": "Permittivity and gap: rutile TiO₂ with 1 Sn for Ti in 8 formula units, as a (hkl) film clamped to the lattice of RuO₂", "what_changes": "the film's plane", "about": "These values are gathered from the members' own records, and the series may have further members that aren't given here. A pair of members is compared in the methods that have both. The methods disagree on it if two put it in opposite orders, each by more than any stated margin, and it's otherwise too close to tell if one is within that margin. Signs are counted likewise. A percentage is null where the mean size is within the margin. Agreement between methods doesn't show that they're right.", "quantities": [{"quantity": "1000 over the static permittivity normal to the film", "methods_and_checks": ["DFT in VASP at 0 K, in small ordered cells, from structures that the learned potential PET-MAD proposed. Each functional has its own relaxations. A ferroelectric cell's permittivity is that of one frozen domain. So a dopant or strain that makes it more polar can lower it here, and yet raise it at room temperature, by bringing the Curie point nearer. No such permittivity has a check against measurements. Of the checks against measurements that bear on such cells, r²SCAN+rVV10 passed 1 and missed 4, as the members' records say. It missed the check of changes with doping and alloying. A doped cell is one arrangement in one shape of cell, either of which can decide the sign of a change. Undoped rutile TiO₂ is much too soft here. Its permittivity in r²SCAN+rVV10 is about 270 along a and 440 along c, against a measured 90 and 167 at room temperature, and 115 and 251 at 4 K (Samara and Peercy). So it probably turns polar too readily with strain or dopants. In PBEsol even the stress-free crystal distorts, by its vibration at (½, ½, ¼), which the real one doesn't."], "members": [{"note": "By formal charges, its ions' shifts give a polarisation in µC/cm² of 0 in r²SCAN+rVV10, 6.7 in PBEsol and 0 in the LDA. Its own record lists a doubt.", "r²SCAN+rVV10": 1.8, "PBEsol": 3.3, "LDA": 3.9}, {"note": "By formal charges, its ions' shifts give a polarisation in µC/cm² of 0 in r²SCAN+rVV10, 2.9 in PBEsol and 0 in the LDA. Its own record lists a doubt.", "r²SCAN+rVV10": 1.5, "PBEsol": 2.8, "LDA": 3.9}]}, {"quantity": "1000 over the mean static permittivity", "methods_and_checks": ["DFT in VASP at 0 K, in small ordered cells, from structures that the learned potential PET-MAD proposed. Each functional has its own relaxations. A ferroelectric cell's permittivity is that of one frozen domain. So a dopant or strain that makes it more polar can lower it here, and yet raise it at room temperature, by bringing the Curie point nearer. No such permittivity has a check against measurements. Of the checks against measurements that bear on such cells, r²SCAN+rVV10 passed 1 and missed 4, as the members' records say. It missed the check of changes with doping and alloying. A doped cell is one arrangement in one shape of cell, either of which can decide the sign of a change. Undoped rutile TiO₂ is much too soft here. Its permittivity in r²SCAN+rVV10 is about 270 along a and 440 along c, against a measured 90 and 167 at room temperature, and 115 and 251 at 4 K (Samara and Peercy). So it probably turns polar too readily with strain or dopants. In PBEsol even the stress-free crystal distorts, by its vibration at (½, ½, ¼), which the real one doesn't."], "members": [{"note": "By formal charges, its ions' shifts give a polarisation in µC/cm² of 0 in r²SCAN+rVV10, 6.7 in PBEsol and 0 in the LDA. Its own record lists a doubt.", "r²SCAN+rVV10": 2.4, "PBEsol": 4.1, "LDA": 4.9}, {"note": "By formal charges, its ions' shifts give a polarisation in µC/cm² of 0 in r²SCAN+rVV10, 2.9 in PBEsol and 0 in the LDA. Its own record lists a doubt.", "r²SCAN+rVV10": 1.6, "PBEsol": 1.5, "LDA": 4.1}]}, {"quantity": "the permittivity between fields of ±1 MV/cm normal to the film", "methods_and_checks": ["DFT in VASP at 0 K, in small ordered cells, from structures that the learned potential PET-MAD proposed. Each functional has its own relaxations. Of the checks against measurements that bear on such cells, r²SCAN+rVV10 passed none and missed 1, as the members' records say. A doped cell is one arrangement in one shape of cell, either of which can decide the sign of a change."], "members": [{"note": "The field switches it in PBEsol. Its own record lists a doubt.", "r²SCAN+rVV10": 199.0, "PBEsol": 252.0, "LDA": 176.0}, {"note": "The field switches it in PBEsol. Its own record lists a doubt.", "r²SCAN+rVV10": 330.0, "PBEsol": 191.0, "LDA": 302.0}]}, {"quantity": "the gap, in eV", "methods_and_checks": ["DFT in VASP at 0 K, in small ordered cells, from structures that the learned potential PET-MAD proposed. Each functional has its own relaxations, but for the hybrids and any G₀W₀, which are on the r²SCAN+rVV10 structures. Of the checks against measurements that bear on such cells, HSE06 passed 1 and missed none, as the members' records say. A doped cell is one arrangement in one shape of cell, either of which can decide the sign of a change."], "members": [{"note": "Its own record lists a doubt.", "r²SCAN+rVV10": 2.35, "PBEsol": 1.98, "LDA": 1.96, "HSE06": 3.6, "dielectric-dependent hybrid": 3.25}, {"note": "Its own record lists a doubt.", "r²SCAN+rVV10": 2.34, "PBEsol": 1.96, "LDA": 1.96, "HSE06": 3.59, "dielectric-dependent hybrid": 3.25}]}]}